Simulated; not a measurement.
{"formula": "YSc2AuO", "space_group": "P4/mmm", "property": "Mössbauer parameters", "of": {"nucleus": "197Au"}, "method": {"name": "r²SCAN", "program": "dft", "known_error": "Those of linear gold(I) were 11 to 38% too small, and those of square-planar gold(III) up to 1.9 mm/s off, most of all where the measured one is near zero."}, "notes": ["Spin–orbit coupling is left out, which can move the gradients at and beside Au. In our tests it moved some heavy elements' by next to nothing, and Bi's in Bi₂Se₃ by over half.", "The line was fitted to shifts from −1.47 to +2.45 mm/s, so one outside that range may be further off."], "values": {"sites": {"Au": {"isomer_shift_mm_per_s": null, "quadrupole_splitting_mm_per_s": -0.11, "Vzz_1e21_V_per_m2": -1.08, "asymmetry": 0, "Vzz_axis": "along c"}}}, "structure": {"cell": {"a": 4.389, "c": 4.658}, "sites": [["Y", "1a", 0, 0, 0], ["Sc", "2e", 0, 0.5, 0.5], ["Au", "1c", 0.5, 0.5, 0], ["O", "1b", 0, 0, 0.5]], "relaxed_in": "r²SCAN", "starting_structure": "a calculated one from the Alexandria database"}, "ground_state": {"method": "r²SCAN", "program": "dft", "energy_above_hull_meV_per_atom": 91, "magnetic_order": "none"}, "notes_on_the_results": {"notes": ["The parameters are for atoms at rest. Velocities are for the γ ray of 77.3 keV. The splitting has the sign of eQVzz, for the ground level's tabulated quadrupole moment Q of +547 mb (Stone, IAEA, INDC(NDS)-0833, 2021).", "At Au the isomer shift comes out as +4.38 mm/s.", "By Löwdin's projections in the DFT code, Au's d orbitals hold 9.52 electrons, and dxy + dx²−y² − (dxz + dyz)/2 − dz² is 0.00, with z along the axis of Vzz. These counts move charge from anions to cations, so they compare only between sites with like neighbours, and to about 0.03 electron. A positive imbalance makes Vzz more positive, but uneven p orbitals, which aren't counted, often outweigh it.", "The isomer shift is against a source in Pt, from the density at the nucleus by a straight line that is fitted to the measured shifts of 12 sites. It misses those by nearly a fifth of their range, so the shift isn't given as a value."]}, "run_times": {"this_property": ["r²SCAN single point with electric field gradients (5 atoms, 4,312 k-points): 24 s on 4 vCPUs (Intel Xeon).", "r²SCAN single point with electric field gradients on a coarser k-mesh as a check (5 atoms, 2,000 k-points): 14 s on 4 vCPUs (Intel Xeon).", "r²SCAN single point (5 atoms, 972 k-points): 20 s on 4 vCPUs (Intel Xeon).", "Together these used 3.9 vCPU-minutes."]}}